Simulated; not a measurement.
{"film": "amorphous InGaZnO₄ of low density (5.24 g/cm³)", "defect": "an oxygen vacancy", "method": "Plane-wave PAW DFT in VASP 6.6.1, with the potentials In_d, Ga_d_GW, Zn, O and H, at 450 eV, in a periodic amorphous cell of about 72 metal atoms, made self-consistent at the one k-point (¼, ¼, ¼). Each run begins with a rough one in PBEsol, which in a charged cell gives a BRMIX warning, as it starts from neutral atoms. Every run is a single point at a structure that r²SCAN relaxed in our DFT code, in a cell that a learned potential had quenched. A defect's structure is a minimum from a search about one site. It needn't be the lowest there, nor its charge the stable one. The cell has one defect for about 100 O, and a uniform background cancels any charge. Its O are matched to the perfect film's by the least movement, which also names any vacant site, and a distance from the defect is from the nearest of that site and its H. The O K edge is the absorption of X-rays by one O's 1s electron, in the dipole approximation, as the mean of three polarisations. The cell is made self-consistent, without spin, with a whole 1s electron or half of one taken from that O and from the cell, in the meta-GGA r²SCAN or LAK. With that density held, the empty levels are found at four special k-points. A line's energy is its level, plus the cost in total energy of the whole hole in the same functional, plus one constant for each method, which puts crystalline ZnO's highest peak at 537.6 eV, the median of seven published spectra, which span 1.1 eV. Lines are Gaussians, 1 eV wide at half height, and there are no vibrations or excitations of a second electron. Everything is for 528 to 548 eV. The edge is where the cross-section first reaches 0.25 Mb, the mean energy is weighted by it, and a peak is a maximum that stands out by 3% of the highest. An initial-state shift is the depth of r²SCAN's 1s level with no hole, less the mean in the perfect cell. For that, the levels of the half of the atoms that lie furthest from the defect are aligned with the perfect cell's. The O is the hydroxyl's, or at a vacancy the one within 4 Å whose level the vacancy changes most, up or down. It's compared with the O at the same site of the perfect film. A film's spectrum would be the mean over all its O. In, Ga and Zn count as bonded to O within 2.65, 2.35 and 2.5 Å, and to H within 2.45, 2.2 and 2.25, and H to O within 1.3.", "film's_making": "The film is modelled by 8 cubic, periodic and stoichiometric cells of 168 atoms, with no surface and no hydrogen of their own. A learned potential cooled each from a melt, at 10 K/ps from 1,900 to 700 K, in a swollen box that it then released, which left it less dense, with wider voids. r²SCAN relaxed the cells to zero pressure, though a cube keeps a shear stress of about 1 GPa, and aged them: it put a vacancy (neutral, and +2) or a proton at each O, or a hydride beside each metal atom, relaxed, undid that and relaxed again, and kept any form that was over 0.04 eV lower with no O–O or metal–metal bond. A wider search can still find lower ones. A sputtered or ALD film isn't made so, and its structure may differ.", "known_errors": "At three sites in r²SCAN with a whole hole, a 3×3×3 mesh in place of the four k-points changed the cross-section by 1% on average, and moved the edge and peaks by at most 0.1 eV, though a faint peak can come or go. No larger cell was tried, and no second code has repeated a spectrum.", "lab_check": "Six measured peaks of crystalline β-Ga₂O₃, In₂O₃ and Mg(OH)₂ were compared with our nearest ones. On the scale that we had fixed beforehand, from the highest peaks of ZnO and MgO, r²SCAN's with a whole hole were 1.0 eV off on average, or 30% of the peaks' spacing, which misses our bar of 15%. That matched different peaks of MgO, so after seeing the spectra we set the scale here on ZnO alone. On it the miss is 0.5 eV (15%) with a whole hole in either functional, which is no fresh test. Half a hole does as well on the oxides, but gives no separate first peak in the hydroxide. The heights weren't checked, and we found no measured spectrum of a film like these or of a defect.", "series": "O K edges: oxygen vacancies in amorphous InGaZnO₄ of low density (5.24 g/cm³)", "cell": {"name": "cell 2, site 87", "atoms_with_no_defect": "In24 Ga24 Zn24 O96", "side_Å": 13.11, "film's_density_g/cm³": 5.24}, "charge": "0", "metals_about_the_vacant_site_in_the_perfect_film": "In2Zn", "atoms_within_4_Å_of_the_defect_or_described_below,_by_their_numbers_in_this_cell,_xyz_in_Å": "the vacant site: 0.00 0.00 0.00; In 1: -1.49 -0.28 0.64; In 0: 0.57 1.65 -0.12; Zn 63: -0.06 -1.05 -1.98; O 102: -1.33 -1.98 -0.78; O 140: 1.45 0.25 -2.28; O 81: -1.30 0.43 -2.56; O 132: -0.61 -0.39 2.90; O 101: 1.93 -0.18 2.27; O 124: -1.19 2.91 -0.64; Ga 28: 0.89 -1.63 2.63; Zn 64: 0.67 1.15 2.98; O 104: 0.79 -2.91 1.37; O 127: 0.99 2.66 1.71; O 164: 3.04 1.61 -0.10; O 77: -3.09 1.19 1.25; O 122: 1.24 2.81 -1.85; O 158: -2.46 -1.82 1.85; Zn 51: -0.52 -3.55 0.08; Zn 50: -2.45 1.94 -2.11; Ga 24: 2.96 1.32 -1.95; In 14: 0.26 1.66 -3.43", "O": "atom 102", "is": "the most changed O within 4 Å", "neighbours_(and_how_many_O_each_metal_has)": "Zn at 1.96 Å (4 O), Zn at 1.98 Å (4 O), In at 2.19 Å (6 O), In at 2.22 Å (4 O)", "from_the_defect_Å": 2.51, "in_the_perfect_film": "Zn at 1.93 Å (4 O), In at 2.10 Å (6 O), Zn at 2.11 Å (5 O), In at 2.16 Å (5 O)", "moved_from_there_Å": 0.22, "initial-state_shift_in_r²SCAN_eV": 0.15, "of_which_the_change_from_the_perfect_film_eV": 0.46, "absorption_in_the_perfect_film": {"cross-section_in_Mb_at_every_0.5_eV_from_528_eV": {"r²SCAN, whole hole": "0.00 0.00 0.00 0.00 0.00 0.02 0.06 0.14 0.29 0.48 0.74 0.91 0.99 0.88 0.67 0.58 0.57 0.69 0.83 0.88 0.88 0.83 0.73 0.67 0.70 0.71 0.65 0.58 0.50 0.41 0.36 0.32 0.30 0.27 0.26 0.26 0.29 0.29 0.28 0.30 0.31", "r²SCAN, half a hole": "0.00 0.00 0.00 0.00 0.02 0.05 0.11 0.19 0.28 0.46 0.72 0.95 0.99 0.86 0.73 0.63 0.61 0.72 0.86 0.99 1.06 0.97 0.87 0.89 0.93 0.93 0.91 0.79 0.64 0.53 0.47 0.42 0.38 0.33 0.33 0.35 0.34 0.32 0.34 0.35 0.35", "LAK, whole hole": "0.00 0.00 0.00 0.00 0.00 0.02 0.07 0.16 0.29 0.49 0.75 0.93 0.98 0.81 0.62 0.54 0.55 0.69 0.84 0.87 0.85 0.80 0.70 0.65 0.67 0.66 0.60 0.54 0.47 0.40 0.35 0.32 0.30 0.27 0.25 0.27 0.29 0.28 0.28 0.30 0.30"}, "peaks_in_eV_(and_Mb)": {"r²SCAN, whole hole": "534.0 (0.99), 537.8 (0.89), 540.3 (0.72)", "r²SCAN, half a hole": "533.8 (1.00), 538.0 (1.06), 540.6 (0.93)", "LAK, whole hole": "533.9 (0.98), 537.4 (0.87)"}, "edge_eV": {"r²SCAN, whole hole": 531.89, "r²SCAN, half a hole": 531.84, "LAK, whole hole": 531.85}, "mean_energy_eV": {"r²SCAN, whole hole": 538.45, "r²SCAN, half a hole": 538.74, "LAK, whole hole": 538.42}}, "absorption_with_the_defect": {"cross-section_in_Mb_at_every_0.5_eV_from_528_eV": {"r²SCAN, whole hole": "0.00 0.00 0.00 0.00 0.00 0.02 0.07 0.18 0.35 0.58 0.88 1.00 0.95 0.91 0.81 0.65 0.58 0.65 0.73 0.73 0.76 0.75 0.64 0.58 0.59 0.58 0.54 0.51 0.47 0.41 0.36 0.33 0.35 0.34 0.31 0.31 0.32 0.31 0.30 0.31 0.32", "r²SCAN, half a hole": "0.00 0.00 0.00 0.00 0.02 0.07 0.15 0.28 0.40 0.54 0.80 1.05 1.12 0.99 0.84 0.73 0.73 0.80 0.79 0.81 0.94 0.89 0.78 0.79 0.80 0.74 0.72 0.67 0.56 0.47 0.43 0.43 0.42 0.38 0.37 0.38 0.37 0.35 0.35 0.36 0.36", "LAK, whole hole": "0.00 0.00 0.00 0.00 0.00 0.02 0.08 0.20 0.38 0.62 0.91 0.99 0.91 0.86 0.75 0.60 0.55 0.63 0.71 0.73 0.76 0.72 0.60 0.54 0.56 0.55 0.51 0.49 0.45 0.39 0.34 0.34 0.35 0.33 0.30 0.31 0.32 0.31 0.30 0.30 0.30"}, "peaks_in_eV_(and_Mb)": {"r²SCAN, whole hole": "533.4 (1.00), 538.2 (0.77)", "r²SCAN, half a hole": "533.8 (1.13), 538.1 (0.95), 539.8 (0.81)", "LAK, whole hole": "533.3 (0.99), 538.1 (0.76)"}, "edge_eV": {"r²SCAN, whole hole": 531.72, "r²SCAN, half a hole": 531.39, "LAK, whole hole": 531.66}, "mean_energy_eV": {"r²SCAN, whole hole": 538.35, "r²SCAN, half a hole": 538.48, "LAK, whole hole": 538.29}}, "change_from_the_perfect_film_eV": {"edge": {"r²SCAN, whole hole": -0.16, "r²SCAN, half a hole": -0.45, "LAK, whole hole": -0.19}, "mean energy": {"r²SCAN, whole hole": -0.1, "r²SCAN, half a hole": -0.26, "LAK, whole hole": -0.13}}, "run_times": ["r²SCAN ground state, with core levels and field gradients, in VASP, 2 runs (167 to 168 atoms): 730 to 1,088 s each on 16 vCPUs (AMD EPYC).", "r²SCAN single point with a core hole, and its absorption at that density, in VASP, 2 runs (167 to 168 atoms): 2,031 to 2,451 s each on 16 vCPUs (Intel Xeon).", "r²SCAN single point with half a core hole, and its absorption at that density, in VASP, 2 runs (167 to 168 atoms): 2,658 to 2,839 s each on 16 vCPUs (AMD EPYC).", "LAK single point with a core hole, and its absorption at that density, in VASP, 2 runs (167 to 168 atoms): 2,548 to 2,701 s each on 16 vCPUs (AMD EPYC, Intel Xeon).", "LAK ground state, with core levels and field gradients, in VASP, 2 runs (167 to 168 atoms): 921 to 947 s each on 16 vCPUs (AMD EPYC, Intel Xeon)."]}